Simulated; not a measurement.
{"formula": "LaCo6Si4", "space_group": "P-6m2", "property": "relaxed structure and formation energy", "method": {"name": "r²SCAN", "program": "dft", "known_error": "On magnetic metals in our tests, it missed measured formation enthalpies by 0.08 eV per atom and volumes by 2% on average. Its competing phases and elements may have used any of our builds. Put on one zero, their energies agreed within 0.13 meV per atom in nine of ten, but about one magnetic run in fifty ended in another state."}, "notes": ["A learned potential took the relaxation's first steps, and DFT finished it. No distortion of lower symmetry was looked for, except any that an order of spins or orbitals brings, so the crystal may be unstable against one.", "The hull is built from a list of measured and predicted phases of these elements, in the same method. Most of those were relaxed by a learned potential and then loosely by DFT, which in a few left the potential's cell as it was.", "In our tests the cohesive energies of 22 transition metals missed by 0.4 eV per atom on average, and a compound carries its elements' errors in proportion.", "The states at the Fermi level are averaged over about 0.1 eV.", "A label such as Co1 counts that element's sites, in the structure's order.", "The formation energy is relative to double hcp La, ferromagnetic fcc Co (lower in r²SCAN than its usual form) and diamond Si.", "Our list of phases has no other structure of this formula, so none was compared.", "r²SCAN puts the magnetic metals Cr, Fe and Co too low in energy beside many of their compounds, so one that has been made can seem unstable, most of all where that element is among its competing phases. In our tests, the formation energies of CoSb, Co₂P, Zr₂Co, HfCo₂, FeGe, FeSi and Cr₃Si lay about 0.1 to 0.2 eV per atom above measured ones, but those of Pt's alloys with Cr or Fe (CrPt₃, FePt, FePt₃ and Fe₃Pt) lay about as far below.", "r²SCAN can give a metal moments that are too large, or that the real one lacks, and can choose the wrong order."], "structure": {"cell": {"a": 6.623, "c": 3.657}, "sites": [["La", "1a", 0, 0, 0], ["Co", "3j", 0.5347, 0.4653, 0], ["Co", "3k", 0.2081, 0.7919, 0.5], ["Si", "1c", "1/3", "2/3", 0], ["Si", "3k", 0.796, 0.204, 0.5]], "relaxed_in": "r²SCAN", "before_relaxation": {"source": "a calculated one from the Alexandria database", "space_group": "P-6m2", "cell": {"a": 6.661, "c": 3.666}, "sites": [["La", "1a", 0, 0, 0], ["Co", "3j", 0.5341, 0.4659, 0], ["Co", "3k", 0.2068, 0.7932, 0.5], ["Si", "1c", "1/3", "2/3", 0], ["Si", "3k", 0.797, 0.203, 0.5]]}}, "values": {"formation_energy_eV_per_atom": -0.435, "energy_above_hull_meV_per_atom": 44, "cohesive_energy_eV_per_atom": 5.07, "band_gap_eV": 0.0, "states_at_fermi_level_per_eV_per_atom": 0.39, "unenhanced_sommerfeld_coefficient_mJ_per_K2_per_mol_of_atoms": 0.92, "density_g_per_cm3": 7.23, "volume_Å3_per_atom": 12.63, "magnetic_order": "antiferromagnetic", "kind_of_order_is_decided_in_this_method": true, "net_moment_μB_per_formula_unit": 0.0, "dimensions_of_bonding": 3, "is_polar": false, "nearest_neighbours_Å": {"Co–Si": 2.31, "La–Si": 2.97}, "neighbours": {"La": "6 Si at 2.97 Å, 12 Co (6 at 3.01 and 6 at 3.34 Å) and 2 La at 3.66 Å", "Co1": "5 Si (1 at 2.31 and 4 at 2.36 Å), 6 Co (2 at 2.62 and 4 at 2.72 Å) and 2 La at 3.34 Å", "Co2": "4 Si (2 at 2.33 and 2 at 2.36 Å), 6 Co (2 at 2.49 and 4 at 2.72 Å) and 2 La at 3.01 Å", "Si1": "9 Co (3 at 2.31 and 6 at 2.33 Å)", "Si2": "6 Co at 2.36 Å, 2 Si at 2.57 Å and 2 La at 2.97 Å"}, "lowest_mixture_of_other_formulas": [{"formula": "LaCo9Si4", "space_group": "I4/mcm", "share_of_atoms": 0.509, "formation_energy_eV_per_atom": -0.385, "structure_is_from": "the Materials Project"}, {"formula": "LaCo2Si2", "space_group": "I4/mmm", "share_of_atoms": 0.273, "formation_energy_eV_per_atom": -0.653, "structure_is_from": "the Materials Project"}, {"formula": "CoSi", "space_group": "P2_13", "share_of_atoms": 0.218, "formation_energy_eV_per_atom": -0.479, "structure_is_from": "the Materials Project"}], "energy_above_that_mixture_meV_per_atom": 44}, "notes_on_the_results": {"notes": ["The relaxed crystal is itself among the listed phases, one from Alexandria."]}, "run_times": {"relaxation_and_ground_state": ["The learned potential PET-OMat, first guess at the structure, which DFT may not use (11 atoms): 7 s on 4 vCPUs (Intel Xeon).", "r²SCAN single point, 2 runs (11 atoms, spin-polarised): 23 s (112 k-points) and 59 s (896 k-points) on 4 vCPUs.", "r²SCAN relaxation (11 atoms, 360 k-points, spin-polarised, 5 steps): 23 s on 16 vCPUs (AMD EPYC).", "r²SCAN single point, 4 runs (11 atoms): from 16 s (396 k-points, light settings) to 39 s (432 k-points, spin-polarised, light settings) on 4 vCPUs (AMD EPYC), summing to 2.0 min.", "r²SCAN single point, 8 runs (spin-polarised): from 18 s (11 atoms, 396 k-points, light settings) to 2.1 min (22 atoms, 198 k-points, light settings) on 16 vCPUs (AMD EPYC), summing to 6.0 min.", "r²SCAN relaxation, 2 runs (spin-polarised, 5 steps): 21 s (11 atoms, 360 k-points) and 53 s (22 atoms, 144 k-points) on 16 vCPUs (AMD EPYC).", "r²SCAN single point with band energies (22 atoms, 384 k-points, bands at 141 k-points, spin-polarised): 97 s on 16 vCPUs (AMD EPYC).", "Together these used 2.7 vCPU-hours."]}}